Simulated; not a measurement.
{"formula": "ZnNiCr4S8", "space_group": "F-43m", "property": "relaxed structure and formation energy", "method": {"name": "r²SCAN", "program": "dft", "known_error": "On compounds other than oxides and halides in our tests, it missed measured formation enthalpies by 0.06 eV per atom and volumes by 1.6% on average. Its competing phases and elements may have used one too. Put on one zero, their energies agreed within 0.13 meV per atom in nine of ten, but about one magnetic run in fifty ended in another state."}, "notes": ["A learned potential took the relaxation's first steps, and DFT finished it. No distortion of lower symmetry was looked for, except any that an order of spins or orbitals brings, so the crystal may be unstable against one.", "The hull is built from a list of measured and predicted phases of these elements, in the same method. Most of those were relaxed by a learned potential and then loosely by DFT, which in a few left the potential's cell as it was.", "In our tests the cohesive energies of 22 transition metals missed by 0.4 eV per atom on average, and a compound carries its elements' errors in proportion.", "A label such as S1 counts that element's sites, in the structure's order.", "Our list of phases has no other structure of this formula, so none was compared.", "r²SCAN's large moments can open a gap in a chalcogenide or pnictide of Fe, Co or Ni that is really a metal, as FeSe is, though a real gap may also be over twice as wide.", "r²SCAN can choose the wrong magnetic order, or give one to a crystal that really has none."], "caution": "Some of these results are doubtful; see the notes after them.", "values": {"formation_energy_eV_per_atom": -0.983, "energy_above_hull_meV_per_atom": 3, "cohesive_energy_eV_per_atom": 4.11, "band_gap_eV": 0.33, "gap_is_direct": false, "least_direct_gap_eV": 0.56, "density_g_per_cm3": 3.99, "volume_Å3_per_atom": 17.51, "magnetic_order": "ferrimagnetic", "kind_of_order_is_decided_in_this_method": true, "net_moment_μB_per_formula_unit": 10.0, "dimensions_of_bonding": 3, "is_polar": false, "nearest_neighbours_Å": {"Ni–S": 2.28, "Zn–S": 2.32, "Cr–S": 2.4}, "neighbours": {"Zn": "4 S at 2.32 Å [ZnS₄ tetrahedron]", "Ni": "4 S at 2.28 Å [NiS₄ tetrahedron]", "Cr": "6 S (3 at 2.40 and 3 at 2.41 Å) [CrS₆ octahedron, angles 85 to 94°]", "S1": "1 Ni at 2.28 Å and 3 Cr at 2.41 Å", "S2": "1 Zn at 2.32 Å and 3 Cr at 2.40 Å"}, "shortest_distances_of_other_pairs_Å": {"Cr–Cr": 3.49}, "lowest_mixture_of_other_formulas": [{"formula": "NiCr2S4", "space_group": "I4_1md", "share_of_atoms": 0.5, "formation_energy_eV_per_atom": -0.9, "structure_is_from": "our own calculations"}, {"formula": "ZnCr2S4", "space_group": "Fd-3m", "share_of_atoms": 0.5, "formation_energy_eV_per_atom": -1.072, "structure_is_from": "the Materials Project"}], "energy_above_that_mixture_meV_per_atom": 3}, "structure": {"cell": {"a": 9.935}, "sites": [["Zn", "4a", 0, 0, 0], ["Ni", "4c", 0.25, 0.25, 0.25], ["Cr", "16e", 0.6243, 0.6243, 0.6243], ["S", "16e", 0.3824, 0.3824, 0.3824], ["S", "16e", 0.8654, 0.8654, 0.8654]], "relaxed_in": "r²SCAN", "before_relaxation": {"source": "a calculated one, made by putting other elements into a structure from the Materials Project or the Crystallography Open Database and relaxing it with the learned potential PET-OMat", "space_group": "F-43m", "cell": {"a": 9.892}, "sites": [["Zn", "4a", 0, 0, 0], ["Ni", "4c", 0.25, 0.25, 0.25], ["Cr", "16e", 0.6227, 0.6227, 0.6227], ["S", "16e", 0.381, 0.381, 0.381], ["S", "16e", 0.8642, 0.8642, 0.8642]]}}, "notes_on_the_results": {"notes": ["In a separate calculation of its elastic constants at 0 K, a strain lowered the structure's energy, so it came out mechanically unstable. These values are for it undistorted.", "The formation energy is relative to hcp Zn, ferromagnetic fcc Ni, antiferromagnetic bcc Cr and orthorhombic S₈.", "The NiCr₂S₄ in the mixture lies 10 meV per atom below a measured form, which is in space group C2/m (COD 1008079).", "A distortion to a lower symmetry strains the crystal by up to 1.3% and shifts atoms by up to 0.05 Å, which is averaged out in the structure that is given. Before that averaging, 3/4 of Cr has 6 S (3 at 2.39, 1 at 2.40 and 2 at 2.41 Å) and 1/4 has 6 S (3 at 2.39 and 3 at 2.43 Å).", "The band gap is indirect, from Γ to X. Both edges of the gap belong to the majority spin. The least direct gap within one spin lies at a point near k = (0.81, 0.16, 0.16). Here k is in the reciprocal axes of the conventional cell."]}, "run_times": {"relaxation_and_ground_state": ["The learned potential PET-OMat, first guess at the structure, which DFT may not use (14 atoms): 7 s on 4 vCPUs (AMD EPYC).", "r²SCAN single point, 4 runs (14 atoms, spin-polarised): from 25 s (6×6×6 k-mesh, light settings) to 55 s (7×7×7 k-mesh) on 4 vCPUs (AMD EPYC), summing to 2.4 min.", "r²SCAN single point, 2 runs (28 atoms, 108 k-points, spin-polarised, light settings): 24 to 36 s each on 16 vCPUs (AMD EPYC).", "r²SCAN relaxation (14 atoms, 6×6×6 k-mesh, spin-polarised, 5 steps): 54 s on 16 vCPUs (AMD EPYC).", "r²SCAN single point (14 atoms, 6×6×6 k-mesh, light settings): 11 s on 4 vCPUs (AMD EPYC).", "r²SCAN single point, 16 runs (spin-polarised): from 11 s (14 atoms, 6×6×6 k-mesh, light settings) to 54 s (28 atoms, 96 k-points) on 16 vCPUs (AMD EPYC), summing to 6.1 min.", "r²SCAN relaxation, 5 runs (spin-polarised): from 14 s (14 atoms, 4×4×4 k-mesh, 5 steps) to 53 s (28 atoms, 108 k-points, 5 steps) on 16 vCPUs (AMD EPYC), summing to 2.4 min.", "r²SCAN single point with band energies, 3 runs (14 atoms, 196 k-points, spin-polarised): from 17 s (bands at 19 k-points) to 22 s (bands at 66 k-points) on 16 vCPUs (AMD EPYC), summing to 58 s.", "Together these used 3.2 vCPU-hours."]}}